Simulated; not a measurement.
{"formula": "Sr3Rh2O9", "space_group": "R-3c", "property": "relaxed structure and formation energy", "method": {"name": "r²SCAN", "program": "dft", "known_error": "On oxides and halides in our tests, it missed measured formation enthalpies by 0.07 eV per atom and volumes by 1% on average. Its competing phases and elements may have used any of our builds. Put on one zero, their energies agreed within 0.13 meV per atom in nine of ten, but about one magnetic run in fifty ended in another state."}, "notes": ["A learned potential took the relaxation's first steps, and DFT finished it. No distortion of lower symmetry was looked for, except any that an order of spins or orbitals brings, so the crystal may be unstable against one.", "The hull is built from a list of measured and predicted phases of these elements, in the same method. Most of those were relaxed by a learned potential and then loosely by DFT, which in a few left the potential's cell as it was.", "In our tests the cohesive energies of 22 transition metals missed by 0.4 eV per atom on average, and a compound carries its elements' errors in proportion.", "A label such as O1 counts that element's sites, in the structure's order.", "The formation energy is relative to fcc Sr (ferromagnetic in r²SCAN, unlike the real metal; the moments lower that metal by about 8 meV per Sr atom), fcc Rh and O₂ molecules.", "Our list of phases has no other structure of this formula, so none was compared.", "The calculation leaves out spin–orbit coupling, which is strong on Rh, and can change or remove the moments, and with them the order and any gap.", "r²SCAN can choose the wrong magnetic order, or give one to a crystal that really has none."], "caution": "Some of these results are doubtful; see the notes after them.", "structure": {"cell": {"a": 9.603, "c": 13.412}, "sites": [["Sr", "18e", 0.332, 0, 0.25], ["Rh", "12c", 0, 0, 0.1468], ["O", "18e", 0.8442, 0, 0.25], ["O", "36f", 0.0011, 0.1695, 0.4167]], "relaxed_in": "r²SCAN", "before_relaxation": {"source": "a calculated one from the Alexandria database", "space_group": "R-3c", "cell": {"a": 9.746, "c": 13.62}, "sites": [["Sr", "18e", 0.3321, 0, 0.25], ["Rh", "12c", 0, 0, 0.1477], ["O", "18e", 0.8429, 0, 0.25], ["O", "36f", 0.0021, 0.172, 0.4157]]}}, "values": {"formation_energy_eV_per_atom": -1.758, "energy_above_hull_meV_per_atom": 17, "cohesive_energy_eV_per_atom": 4.75, "band_gap_eV": 0.97, "gap_is_direct": false, "least_direct_gap_eV": 0.99, "density_g_per_cm3": 5.7, "volume_Å3_per_atom": 12.75, "magnetic_order": "antiferromagnetic", "kind_of_order_is_decided_in_this_method": true, "net_moment_μB_per_formula_unit": 0.0, "dimensions_of_bonding": 3, "is_polar": false, "nearest_neighbours_Å": {"Rh–O": 1.83, "Sr–O": 2.73}, "neighbours": {"Sr": "12 O at 2.73 to 2.81 Å [SrO₁₂ anticuboctahedron]", "Rh": "6 O (3 at 1.83 and 3 at 2.04 Å) [RhO₆ octahedron, uneven bonds, angles 79 to 100°]", "O1": "2 Rh at 2.04 Å (86° apart) and 4 Sr (2 at 2.76 and 2 at 2.81 Å)", "O2": "1 Rh at 1.83 Å and 4 Sr at 2.73 to 2.79 Å"}, "shortest_distances_of_other_pairs_Å": {"Rh–Rh": 2.77, "Sr–Rh": 3.32, "Sr–Sr": 3.89}, "lowest_mixture_of_other_formulas": [{"formula": "SrRhO3", "space_group": "Cmcm", "share_of_atoms": 0.714, "formation_energy_eV_per_atom": -1.853, "structure_is_by_analogy": true}, {"formula": "SrO2", "space_group": "C2/c", "share_of_atoms": 0.214, "formation_energy_eV_per_atom": -2.097, "structure_is_from": "OQMD"}, {"formula": "O2", "space_group": "C2/m", "share_of_atoms": 0.071, "formation_energy_eV_per_atom": -0.028, "structure_is_from": "the Materials Project"}], "energy_above_that_mixture_meV_per_atom": 17}, "notes_on_the_results": {"notes": ["Through its 12 O, Sr shares faces with 8 Sr and 4 Rh, and corners with 6 Sr and 4 Rh. Through its 6 O, Rh shares faces with 6 Sr and 1 Rh, and corners with 6 Sr.", "The SrO₂ in the mixture lies 9 meV per atom below a measured form, which is in space group I4/mmm (COD 1010114).", "The band gap is indirect, from a point near k = (0.17, 0.03, 0.08) to a point near k = (0, 0.31, 0.52). At their nearest, the two edges' k-points lie 0.27 Å⁻¹ apart. The least direct gap lies at the zone-boundary point k = (0, 0.5, 1). Here k is in the reciprocal axes of the conventional cell.", "Without a U, the gap in r²SCAN of a compound with moments on an open d shell can be several times too narrow."]}, "run_times": {"relaxation_and_ground_state": ["The learned potential PET-MAD, first guess at the structure, which DFT may not use (28 atoms): 17 s on 4 vCPUs (Intel Xeon).", "r²SCAN single point, 5 runs (28 atoms): from 17 s (54 k-points, light settings) to 50 s (54 k-points, spin-polarised, light settings) on 4 vCPUs (Intel Xeon), summing to 3.1 min.", "r²SCAN single point, 11 runs (spin-polarised): from 7 s (28 atoms, 112 k-points) to 59 s (56 atoms, 32 k-points, light settings) on 16 vCPUs, summing to 4.4 min.", "r²SCAN relaxation, 2 runs (28 atoms, 54 k-points, spin-polarised): 23 s (7 steps) and 43 s (6 steps) on 16 vCPUs (Intel Xeon).", "r²SCAN single point with band energies, 2 runs (28 atoms, 112 k-points, spin-polarised): 43 s (bands at 30 k-points) and 64 s (bands at 52 k-points) on 16 vCPUs (Intel Xeon).", "Together these used 2.2 vCPU-hours."]}}